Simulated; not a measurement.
{"formula": "NiAl2Si", "space_group": "P-3m1", "property": "orbital make-up of the electronic states", "method": {"name": "r²SCAN, with Löwdin's projections of the states", "program": "our DFT code", "known_error": "In our tests on 61 crystals, our DFT code and VASP agreed within 0.05 eV on a centre and 1 point on a share nine times in ten, but another choice of orbitals often changes a share by 10 to 60% of itself, and typically moves a centre by 0.1 eV, or by 0.3 for an early metal's d and 0.7 for a metal's p."}, "notes": ["Our DFT code projects the states on free atoms' orbitals, made orthogonal by Löwdin's method, and our own script averages over energy, so counts and shares are approximate.", "A shell's centre is the mean energy of the middle 80% of its filled states, over all its element's atoms, and its marks are the means around their 10% and 90% points. Its count includes its share of the bonds, so a formally empty shell has one too.", "Energies are from the Fermi level, and states are counted down to −12 eV, or −17 for Al 3p and Si 3p. A shell may have gaps between its marks, so its centre is a mean and needn't be a level. Weight in a distant band can pull a mark far out, and the centre too.", "Densities of states are of both spins, and are converged to about 5%, except beside narrow peaks and in dips. Those at the Fermi level are averaged over about 0.1 eV, so beside a steep edge they take in its tail.", "The rest of the states lies in shells that aren't named, such as most elements' outer s, or in no orbital, as between the atoms. Most metals' empty p shells aren't projected on, so their neighbours' counts and shares take in part of that weight."], "structure": {"cell": {"a": 3.929, "c": 4.517}, "sites": [["Ni", "1a", 0, 0, 0], ["Al", "2d", "1/3", "2/3", 0.1986], ["Si", "1b", 0, 0, 0.5]], "relaxed_in": "r²SCAN", "starting_structure": "a calculated one from the Alexandria database"}, "values": {"filled_shells": {"Ni 3d": {"electrons_per_atom": 8.9, "centre_eV": -2.9, "lower_mark_eV": -4.3, "upper_mark_eV": -1.4}, "Al 3p": {"electrons_per_atom": 2.1, "centre_eV": -4.16, "lower_mark_eV": -9.5, "upper_mark_eV": -0.8}, "Si 3p": {"electrons_per_atom": 3.0, "centre_eV": -3.92, "lower_mark_eV": -7.2, "upper_mark_eV": -1.0}}, "states_at_the_fermi_level_per_eV_per_atom": 0.23, "mean_states_per_eV_per_atom_in_ranges_from_the_fermi_level": {"−1.5 to 0 eV": 0.46, "−0.3 to 0 eV": 0.24, "0 to 0.3 eV": 0.22, "0 to 1.5 eV": 0.27}, "shares_at_the_fermi_level_percent": {"Al 3p": 39, "Ni 3d": 24, "Si 3p": 22, "the rest": 15}, "states_at_the_fermi_level_per_eV_per_atom_of_its_element": {"Ni 3d": 0.21, "Al 3p": 0.18, "Si 3p": 0.2}}, "ground_state": {"method": "r²SCAN", "program": "our DFT code", "energy_above_hull_meV_per_atom": 92, "magnetic_order": "none"}, "notes_on_the_results": {"notes": ["Within 1.5 eV of the Fermi level the density of states, per eV and atom and averaged over about 0.1 eV, is highest (0.72) at −1.25 eV. Within 1.5 eV of the Fermi level it is lowest (0.22) at +0.20 eV."]}, "run_times": {"this_property": ["Our DFT code, r²SCAN single point with density of states (4 atoms, 800 k-points, 5,415-point k-mesh for the density of states): 26 s on 4 vCPUs (Intel Xeon)."]}}